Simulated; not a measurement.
{"series": "Fluorite oxides with 2 N on anion sites and 1 anion vacancy, in a cell of 32 formula units, as a (111) film at +2% strain", "what_changes": "the host", "about": "These values are gathered from the members' own records, and the series may have further members that aren't given here. A pair of members is compared in the methods that have both. The methods disagree on it if two put it in opposite orders, each by more than any stated margin, and it's otherwise too close to tell if one is within that margin. Signs are counted likewise. A percentage is null where the mean size is within the margin. Agreement between methods doesn't show that they're right.", "quantities": [{"quantity": "the monoclinic (P2₁/c) phase's energy over that of the polar phase in the film's named orientation, in meV per formula unit"}, {"quantity": "the tetragonal (P4₂/nmc) phase's energy over that of the polar phase in the film's named orientation, in meV per formula unit"}, {"quantity": "the best-oriented polar phase's energy over that of the polar phase in the film's named orientation, in meV per formula unit"}, {"quantity": "the polar phase's gap, in eV", "methods_and_checks": ["DFT, from structures that the learned potential PET-MAD proposed. Each semilocal functional has its own relaxations, and any other method is a single point on those of r²SCAN+rVV10. A film is a bulk cell, strained from its own composition's stress-free polar phase. The gap counts a defect's level. The nearest checks against measurements follow. The HSE06 gap, against a film of Hf0.5Zr0.5O2: 6% too high on 1 value (mark 10%). This met our marks."], "members": [{"member": "Hf0.5Zr0.5O2", "r²SCAN+rVV10": 3.67, "r²SCAN": 3.72, "PBEsol": 3.3, "LDA": 3.27, "HSE06": 4.64}, {"member": "HfO2", "r²SCAN+rVV10": 3.8, "r²SCAN": 3.86, "PBEsol": 3.4, "LDA": 3.37, "HSE06": 4.78}, {"member": "ZrO2", "r²SCAN+rVV10": 3.64, "r²SCAN": 3.69, "PBEsol": 3.27, "LDA": 3.25, "HSE06": 4.58}], "agreement": {"margin": 0.03, "all methods": {"on_each_member's_sign": {"agree": 3, "disagree": 0}, "on_each_pair's_order": {"agree": 2, "disagree": 0, "too_close_to_tell": 1}}, "r²SCAN against r²SCAN+rVV10": {"on_each_member's_sign": {"agree": 3, "disagree": 0}, "on_each_pair's_order": {"agree": 2, "disagree": 0, "too_close_to_tell": 1}, "mean_difference": 0.0533, "mean_absolute_difference_as_percent_of_the_mean_size": 1.4, "mean_absolute_difference_in_changes_between_members_as_percent_of_their_mean_size": 6.3}, "PBEsol against r²SCAN+rVV10": {"on_each_member's_sign": {"agree": 3, "disagree": 0}, "on_each_pair's_order": {"agree": 2, "disagree": 0, "too_close_to_tell": 1}, "mean_difference": -0.38, "mean_absolute_difference_as_percent_of_the_mean_size": 10.3, "mean_absolute_difference_in_changes_between_members_as_percent_of_their_mean_size": 18.7}, "LDA against r²SCAN+rVV10": {"on_each_member's_sign": {"agree": 3, "disagree": 0}, "on_each_pair's_order": {"agree": 2, "disagree": 0, "too_close_to_tell": 1}, "mean_difference": -0.407, "mean_absolute_difference_as_percent_of_the_mean_size": 11.0, "mean_absolute_difference_in_changes_between_members_as_percent_of_their_mean_size": 25.0}, "HSE06 against r²SCAN+rVV10": {"on_each_member's_sign": {"agree": 3, "disagree": 0}, "on_each_pair's_order": {"agree": 2, "disagree": 0, "too_close_to_tell": 1}, "mean_difference": 0.963, "mean_absolute_difference_as_percent_of_the_mean_size": 26.0, "mean_absolute_difference_in_changes_between_members_as_percent_of_their_mean_size": 25.0}}}, {"quantity": "the barrier to uniform reversal by the tetragonal structure, in meV per formula unit"}, {"quantity": "the barrier to uniform reversal across the cation planes, in meV per formula unit"}, {"quantity": "the barrier on the lowest free path found, in meV per formula unit"}, {"quantity": "the polarisation that reverses by the tetragonal structure, in μC/cm²", "methods_and_checks": ["DFT, from structures that the learned potential PET-MAD proposed. Each semilocal functional has its own relaxations, and any other method is a single point on those of r²SCAN+rVV10. A film is a bulk cell, strained from its own composition's stress-free polar phase. The nearest checks against measurements follow, for r²SCAN+rVV10. The polarisation by the tetragonal route, against spontaneous ones inferred from Y-doped HfO2 films: 12% off on 3 values (mark 20%). This met our marks. That polarisation, against √3 times the remanent one of (111) HfO2 films with Ce, Y or Zr: 2.1 times as large on 5 values (mark 20%); the changes are 46% off; 2 of 2 go the right way. This missed our marks. A remanent value counts only the part of a film that is polar and switches."], "members": [{"member": "Hf0.5Zr0.5O2", "r²SCAN+rVV10": 44.2, "r²SCAN": 42.2, "PBEsol": 45.2, "LDA": 47.3}, {"member": "HfO2", "r²SCAN+rVV10": 45.2, "r²SCAN": 43.2, "PBEsol": 45.8, "LDA": 48.3}, {"member": "ZrO2", "r²SCAN+rVV10": 43.2, "r²SCAN": 41.1, "PBEsol": 44.3, "LDA": 46.1}], "agreement": {"margin": 0.3, "all methods": {"on_each_member's_sign": {"agree": 3, "disagree": 0}, "on_each_pair's_order": {"agree": 3, "disagree": 0}}, "r²SCAN against r²SCAN+rVV10": {"on_each_member's_sign": {"agree": 3, "disagree": 0}, "on_each_pair's_order": {"agree": 3, "disagree": 0}, "mean_difference": -2.03, "mean_absolute_difference_as_percent_of_the_mean_size": 4.6, "mean_absolute_difference_in_changes_between_members_as_percent_of_their_mean_size": 5.0}, "PBEsol against r²SCAN+rVV10": {"on_each_member's_sign": {"agree": 3, "disagree": 0}, "on_each_pair's_order": {"agree": 3, "disagree": 0}, "mean_difference": 0.9, "mean_absolute_difference_as_percent_of_the_mean_size": 2.0, "mean_absolute_difference_in_changes_between_members_as_percent_of_their_mean_size": 25.0}, "LDA against r²SCAN+rVV10": {"on_each_member's_sign": {"agree": 3, "disagree": 0}, "on_each_pair's_order": {"agree": 3, "disagree": 0}, "mean_difference": 3.03, "mean_absolute_difference_as_percent_of_the_mean_size": 6.9, "mean_absolute_difference_in_changes_between_members_as_percent_of_their_mean_size": 10.0}}}, {"quantity": "the polarisation that reverses across the cation planes, in μC/cm²", "methods_and_checks": ["DFT, from structures that the learned potential PET-MAD proposed. Each semilocal functional has its own relaxations, and any other method is a single point on those of r²SCAN+rVV10. A film is a bulk cell, strained from its own composition's stress-free polar phase. The nearest checks against measurements follow, for r²SCAN+rVV10. The polarisation by the tetragonal route, against spontaneous ones inferred from Y-doped HfO2 films: 12% off on 3 values (mark 20%). This met our marks. That polarisation, against √3 times the remanent one of (111) HfO2 films with Ce, Y or Zr: 2.1 times as large on 5 values (mark 20%); the changes are 46% off; 2 of 2 go the right way. This missed our marks. A remanent value counts only the part of a film that is polar and switches."], "members": [{"member": "Hf0.5Zr0.5O2", "r²SCAN+rVV10": 70.6, "r²SCAN": 71.9, "PBEsol": 70.1, "LDA": 69.8}, {"member": "HfO2", "r²SCAN+rVV10": 70.8, "r²SCAN": 72.1, "PBEsol": 70.3, "LDA": 69.7}, {"member": "ZrO2", "r²SCAN+rVV10": 70.1, "r²SCAN": 71.6, "PBEsol": 69.6, "LDA": 69.3}], "agreement": {"margin": 0.3, "all methods": {"on_each_member's_sign": {"agree": 3, "disagree": 0}, "on_each_pair's_order": {"agree": 1, "disagree": 0, "too_close_to_tell": 2}}, "r²SCAN against r²SCAN+rVV10": {"on_each_member's_sign": {"agree": 3, "disagree": 0}, "on_each_pair's_order": {"agree": 1, "disagree": 0, "too_close_to_tell": 2}, "mean_difference": 1.37, "mean_absolute_difference_as_percent_of_the_mean_size": 1.9, "mean_absolute_difference_in_changes_between_members_as_percent_of_their_mean_size": 28.6}, "PBEsol against r²SCAN+rVV10": {"on_each_member's_sign": {"agree": 3, "disagree": 0}, "on_each_pair's_order": {"agree": 2, "disagree": 0, "too_close_to_tell": 1}, "mean_difference": -0.5, "mean_absolute_difference_as_percent_of_the_mean_size": 0.7, "mean_absolute_difference_in_changes_between_members_as_percent_of_their_mean_size": 0.0}, "LDA against r²SCAN+rVV10": {"on_each_member's_sign": {"agree": 3, "disagree": 0}, "on_each_pair's_order": {"agree": 2, "disagree": 0, "too_close_to_tell": 1}, "mean_difference": -0.9, "mean_absolute_difference_as_percent_of_the_mean_size": 1.3, "mean_absolute_difference_in_changes_between_members_as_percent_of_their_mean_size": 42.9}}}]}